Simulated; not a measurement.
{"formula": "Hg2In2ZrCl6", "space_group": "C2/m", "property": "electric field gradients and quadrupole couplings", "method": {"name": "r²SCAN+rVV10", "program": "dft", "known_error": "These runs use's own PAW data, which differ from the ground state's."}, "notes": ["The gradients are for atoms at rest. Vzz is the tensor's principal value of largest size. A coupling is the size of eQVzz/h, for the isotope's tabulated quadrupole moment Q (Stone, IAEA, INDC(NDS)-0833, 2021). A site's number counts its element's sites in the structure's order.", "Spin–orbit coupling is left out, which can move the gradients at and beside Hg and In. In our tests it moved some heavy elements' by next to nothing, and Bi's in Bi₂Se₃ by over half.", "We haven't compared a gradient at Hg with measurement, so the known error doesn't cover it.", "The remaining notes are on the crystal's structure and ground state.", "The gap of a halide in r²SCAN+rVV10 is typically 25 to 35% too narrow, by our tests."], "structure": {"cell": {"a": 6.536, "b": 15.617, "c": 6.69, "beta": 110.62}, "sites": [["Hg", "4g", 0, 0.3068, 0], ["In", "4h", 0, 0.3326, 0.5], ["Zr", "2c", 0, 0, 0.5], ["Cl", "4i", 0.4008, 0, 0.7033], ["Cl", "8j", 0.0487, 0.1126, 0.2639]], "relaxed_in": "r²SCAN+rVV10", "starting_structure": "a calculated one from the Alexandria database"}, "values": {"sites": {"Hg": {"Vzz_1e21_V_per_m2": 2.16, "asymmetry": 0.14, "Vzz_axis": "at 83° to its shortest bond (to In)", "isotope": "201Hg", "quadrupole_coupling_size_MHz": 20.2, "highest_NQR_line_MHz": 10.2}, "In": {"Vzz_1e21_V_per_m2": -2.47, "asymmetry": 0.8, "isotope": "115In", "quadrupole_coupling_size_MHz": 46.1, "highest_NQR_line_MHz": 7.27}, "Zr": {"Vzz_1e21_V_per_m2": 2.23, "asymmetry": 0.63, "isotope": "91Zr", "quadrupole_coupling_size_MHz": 9.49, "highest_NQR_line_MHz": 2.67}, "Cl1": {"Vzz_1e21_V_per_m2": -4.54, "asymmetry": 0.32, "isotope": "35Cl", "quadrupole_coupling_size_MHz": 8.97, "highest_NQR_line_MHz": 4.56}, "Cl2": {"Vzz_1e21_V_per_m2": -4.84, "asymmetry": 0.67, "isotope": "35Cl", "quadrupole_coupling_size_MHz": 9.56, "highest_NQR_line_MHz": 5.13}}}, "ground_state": {"method": "r²SCAN+rVV10", "program": "dft", "energy_above_hull_meV_per_atom": 69, "magnetic_order": "none"}, "run_times": {"this_property": ["r²SCAN+rVV10 single point with electric field gradients (11 atoms, 120 k-points): 39 s on 4 vCPUs (Intel Xeon)."]}}